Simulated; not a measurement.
{"formula": "CaEu2Cu2O6", "space_group": "C2/c", "property": "orbital make-up of the electronic states", "method": {"name": "r²SCAN+U (U = 3 eV on Cu), with Löwdin's projections of the states", "program": "our DFT code", "known_error": "In our tests on eleven compounds of Cr to Ni, VASP's U, which acts on other orbitals than our DFT code's, gave the d states 1 to 9 points more of the valence edge, in one made the lowest empty state another band's, and moved the d states' centre up by up to 0.4 eV and the anion's p down by up to 0.6 in the five where those were compared, while another choice of orbitals often changes a share by 10 to 60% of itself."}, "notes": ["Our DFT code projects the states on free atoms' orbitals, made orthogonal by Löwdin's method, and our own script averages over energy, so counts and shares are approximate.", "A shell's centre is the mean energy of the middle 80% of its filled states, over all its element's atoms, and its marks are the means around their 10% and 90% points. Its count includes its share of the bonds, so a formally empty shell has one too.", "What a shell has below the lowest energy that is counted, as in the 2s bands of N, O and F, is left out, so its count can be short.", "Energies are from the Fermi level, and states are counted down to −12 eV. A shell may have gaps between its marks, so its centre is a mean and needn't be a level. Weight in a distant band can pull a mark far out, and the centre too.", "The U lowers the filled states of the shell that it acts on and raises the empty ones, so these figures depend on its size.", "Densities of states are of both spins, and are converged to about 5%, except beside narrow peaks and in dips. Those at the Fermi level are averaged over about 0.1 eV, so beside a steep edge they take in its tail.", "The rest of the states lies in shells that aren't named, such as most elements' outer s, or in no orbital, as between the atoms. Most metals' empty p shells aren't projected on, so their neighbours' counts and shares take in part of that weight.", "The empty d shell of Ca is projected on for the shares, and not for the counts.", "The d shells of Ca and Eu are wide enough to take in part of the neighbours' states, so their weight in the filled states and at the Fermi level can be too high.", "These states are calculated without spin–orbit coupling, which would split Eu 4f.", "The remaining notes are on the crystal's structure and ground state.", "r²SCAN can make the volume of a compound of divalent Eu 5% too small. It also binds trivalent Eu too weakly, by about 0.6 eV for each Eu atom beyond its usual error, in our test against measurement.", "r²SCAN+U can choose the wrong magnetic order, or give one to a crystal that really has none."], "caution": "The crystal's structure or ground state is in some doubt; see the notes after the results.", "structure": {"cell": {"a": 15.362, "b": 6.139, "c": 6.094, "beta": 106.79}, "sites": [["Ca", "4e", 0, 0.0417, 0.25], ["Eu", "8f", 0.1958, 0.1869, 0.7196], ["Cu", "8f", 0.0818, 0.4091, 0.9963], ["O", "8f", 0.0417, 0.3014, 0.5391], ["O", "8f", 0.1251, 0.1139, 0.0317], ["O", "8f", 0.2031, 0.4861, 0.4803]], "relaxed_in": "r²SCAN+U (U = 3 eV on Cu)", "starting_structure": "a measured one from the Crystallography Open Database"}, "values": {"filled_shells": {"Eu 5d": {"electrons_per_atom": 1.2, "centre_eV": -3.4, "lower_mark_eV": -5.1, "upper_mark_eV": -1.7}, "Eu 4f": {"electrons_per_atom": 6.3, "centre_eV": -1.2, "lower_mark_eV": -2.2, "upper_mark_eV": -0.6}, "Cu 3d": {"electrons_per_atom": 9.2, "centre_eV": -3.99, "lower_mark_eV": -5.8, "upper_mark_eV": -1.9}, "O 2p": {"electrons_per_atom": 5.0, "centre_eV": -2.82, "lower_mark_eV": -5.0, "upper_mark_eV": -1.1}}, "states_at_the_fermi_level_per_eV_per_atom": 0.18, "mean_states_per_eV_per_atom_in_ranges_from_the_fermi_level": {"−1.5 to 0 eV": 0.97, "−0.3 to 0 eV": 0.17, "0 to 0.3 eV": 0.51, "0 to 1.5 eV": 0.12}, "shares_at_the_fermi_level_percent": {"Eu 4f": 77, "O 2p": 17, "Cu 3d": 3, "Eu 5d": 1, "the rest": 2}, "states_at_the_fermi_level_per_eV_per_atom_of_its_element": {"Ca 3d": 0.003, "Eu 5d": 0.011, "Eu 4f": 0.77, "Cu 3d": 0.027, "O 2p": 0.057}}, "ground_state": {"method": "r²SCAN+U", "program": "our DFT code", "energy_above_hull_meV_per_atom": 36, "magnetic_order": "ferromagnetic", "kind_of_order_is_decided_in_this_method": false}, "notes_on_the_results": {"notes": ["Within 1.5 eV of the Fermi level the density of states, per eV and atom and averaged over about 0.1 eV, is highest (1.72) at −1.25 eV. It stays above half of that from −2.98 to −0.68 eV, which reaches beyond those 1.5 eV. Unaveraged, it is under 0.002, as in a gap or a very light band, from about +0.43 to +1.67 eV.", "The remaining notes are on the crystal's structure and ground state.", "Its Eu has a moment of about 6 μB, which marks it as trivalent, or nearly so. The real trivalent ion has no moment in its ground state, since its orbital moment, which is left out here, cancels its spin. r²SCAN+U also puts its one empty majority-spin 4f level at or just above the Fermi level, which closes any real gap or makes it far too narrow.", "The magnetic order is undecided, since the lowest states are too close to rank with confidence.", "The electrons with a U may settle in several states, and this is the lowest that a search found in this cell.", "r²SCAN puts europium's filled 4f states too high, which often closes a gap, and then makes its magnetic order unreliable. In that functional the crystal's electrons nearly fill whole bands, so the real one may well be a semiconductor."]}, "run_times": {"this_property": ["Our DFT code, r²SCAN+U single point with density of states, 2 runs (22 atoms, 294 k-points, 1,584-point k-mesh for the density of states, spin-polarised): 5.5 to 7.5 min each on 16 vCPUs (AMD EPYC).", "Of these, the runs added for the analysis of the shells (methods run: r²SCAN+U) used 2.0 vCPU-hours.", "Of these, the runs added for the analysis of the Fermi level (methods run: r²SCAN+U) used 88 vCPU-minutes.", "A calculation may also rest on runs that weren't added for it."]}}